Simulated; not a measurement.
{"formula": "TaFeZn", "space_group": "R-3m", "property": "orbital make-up of the electronic states", "method": {"name": "r²SCAN, with Löwdin's projections of the states", "program": "our DFT code", "known_error": "In our tests on 61 crystals, our DFT code and VASP agreed within 0.05 eV on a centre and 1 point on a share nine times in ten, but another choice of orbitals often changes a share by 10 to 60% of itself, and typically moves a centre by 0.1 eV, or by 0.3 for an early metal's d and 0.7 for a metal's p."}, "notes": ["Our DFT code projects the states on free atoms' orbitals, made orthogonal by Löwdin's method, and our own script averages over energy, so counts and shares are approximate.", "A shell's centre is the mean energy of the middle 80% of its filled states, over all its element's atoms, and its marks are the means around their 10% and 90% points. Its count includes its share of the bonds, so a formally empty shell has one too.", "In our tests against measurement (in arXiv:1505.05245 and arXiv:2007.11150), r²SCAN put the d states of Zn and Cd 1.6 to 3.2 eV too high.", "Energies are from the Fermi level, and states are counted down to −12 eV, or −17 for Ta 5d and Zn 3d. A shell may have gaps between its marks, so its centre is a mean and needn't be a level. Weight in a distant band can pull a mark far out, and the centre too.", "Densities of states are of both spins, and are converged to about 5%, except beside narrow peaks and in dips. Those at the Fermi level are averaged over about 0.1 eV, so beside a steep edge they take in its tail.", "The rest of the states lies in shells that aren't named, such as most elements' outer s, or in no orbital, as between the atoms. Most metals' empty p shells aren't projected on, so their neighbours' counts and shares take in part of that weight.", "These states are calculated without spin–orbit coupling, which would split Ta 5d.", "The remaining notes are on the crystal's structure and ground state.", "r²SCAN puts the magnetic metals Cr, Fe and Co too low in energy beside many of their compounds, so one that has been made can seem unstable, most of all where that element is among its competing phases.", "r²SCAN can give a metal moments that are too large, or that the real one lacks, and can choose the wrong order."], "structure": {"cell": {"a": 4.873, "c": 36.471}, "sites": [["Ta", "6c", 0, 0, 0.2382], ["Ta", "6c", 0, 0, 0.32], ["Ta", "6c", 0, 0, 0.4552], ["Fe", "18h", 0.1624, 0.8376, 0.6117], ["Zn", "3a", 0, 0, 0], ["Zn", "6c", 0, 0, 0.11], ["Zn", "9d", 0.5, 0, 0.5]], "relaxed_in": "r²SCAN", "starting_structure": "a calculated one from the Alexandria database"}, "values": {"filled_shells": {"Ta 5d": {"electrons_per_atom": 4.3, "centre_eV": -2.14, "lower_mark_eV": -5.3, "upper_mark_eV": -0.4}, "Fe 3d": {"electrons_per_atom": 6.8, "centre_eV": -2.62, "lower_mark_eV": -4.4, "upper_mark_eV": -1.0}, "Zn 3d": {"electrons_per_atom": 9.9, "centre_eV": -7.54, "lower_mark_eV": -8.2, "upper_mark_eV": -6.9}}, "states_at_the_fermi_level_per_eV_per_atom": 0.48, "mean_states_per_eV_per_atom_in_ranges_from_the_fermi_level": {"−1.5 to 0 eV": 0.85, "−0.3 to 0 eV": 0.6, "0 to 0.3 eV": 0.7, "0 to 1.5 eV": 0.68}, "shares_at_the_fermi_level_percent": {"Ta 5d": 53, "Fe 3d": 30, "Zn 3d": 1, "the rest": 16}, "states_at_the_fermi_level_per_eV_per_atom_of_its_element": {"Ta 5d": 0.76, "Fe 3d": 0.43, "Zn 3d": 0.015}}, "ground_state": {"method": "r²SCAN", "program": "our DFT code", "energy_above_hull_meV_per_atom": 17, "magnetic_order": "antiferromagnetic"}, "notes_on_the_results": {"notes": ["Within 1.5 eV of the Fermi level the density of states, per eV and atom and averaged over about 0.1 eV, is highest (1.30) at the lower end of that range. Within 1.5 eV of the Fermi level it is lowest (0.48) at the Fermi level."]}, "run_times": {"this_property": ["Our DFT code, r²SCAN single point with density of states (36 atoms, 9×9×9 k-mesh, 16×16×16 k-mesh for the density of states, spin-polarised): 13 min on 16 vCPUs (AMD EPYC)."]}}